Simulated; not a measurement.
{"formula": "Ba8ZrTi7O24", "space_group": "I4mm", "property": "thermal expansion", "method": {"name": "harmonic phonons by finite displacements in r²SCAN", "program": "Our DFT code for the forces and phonopy 4.13 for the interpolation, with our own scripts for the force constants and sums", "known_error": "In our tests of r²SCAN, 11 of 136 crystals with a measured structure had an imaginary mode, and in 7 crystals whose lowest mode was at 20i to 73i cm⁻¹, VASP's lay within 9 cm⁻¹ of it."}, "notes": ["The remaining notes are on the crystal's structure and ground state.", "The gap in r²SCAN is typically 20 to 30% too narrow, by our tests."], "values": {"mean_linear_expansion_at_300_K_1e-6_per_K": null}, "structure": {"cell": {"a": 8.01, "c": 16.438}, "sites": [["Ba", "8c", 0.2455, 0.2455, 0], ["Ba", "8c", 0.2481, 0.2481, 0.2528], ["Zr", "2a", 0, 0, 0.6266], ["Ti", "2a", 0, 0, 0.1312], ["Ti", "2a", 0, 0, 0.3795], ["Ti", "2a", 0, 0, 0.8773], ["Ti", "4b", 0, 0.5, 0.1321], ["Ti", "4b", 0, 0.5, 0.381], ["O", "2a", 0, 0, 0.2433], ["O", "2a", 0, 0, 0.4918], ["O", "2a", 0, 0, 0.7503], ["O", "2a", 0, 0, 0.9914], ["O", "4b", 0, 0.5, 0.2431], ["O", "4b", 0, 0.5, 0.4911], ["O", "8d", 0.2487, 0, 0.1222], ["O", "8d", 0.2489, 0, 0.3712], ["O", "8d", 0.2512, 0, 0.8719], ["O", "8d", 0.2592, 0, 0.6199]], "relaxed_in": "r²SCAN", "starting_structure": "an ordered model of a disordered alloy, made by putting other elements into a structure from the Materials Project or the Crystallography Open Database and relaxing it with the learned potential PET-OMat"}, "ground_state": {"method": "r²SCAN", "program": "our DFT code", "energy_above_hull_meV_per_atom": 5, "magnetic_order": "none"}, "notes_on_the_results": {"notes": ["No expansion was calculated, since the quasi-harmonic approximation needs every phonon to be real.", "There are imaginary modes at 3 of the 4 wavevectors that were calculated. The lowest calculated mode is 181i cm⁻¹ at Γ. It has 52% of its kinetic energy on Ti and 48% on O, and moves the atoms mostly perpendicular to c. So the crystal would distort at 0 K, unless zero-point motion prevents it. Heat can make such a structure stable, which harmonic phonons can't show."]}, "run_times": {"this_property": ["Our DFT code, r²SCAN single point, 181 runs: from 27 s (40 atoms, 4×4×4 k-mesh) to 2.2 min (80 atoms, 32 k-points) on 16 vCPUs (AMD EPYC), summing to 4.0 h.", "Our DFT code, r²SCAN DFPT permittivity and Born charges with their ground state (40 atoms, 32 k-points, further k-points of its own for the field's response): 51 s on 16 vCPUs (AMD EPYC).", "phonopy, phonon spectrum and thermal properties from given force constants (40 atoms): 15 s on 4 vCPUs (AMD EPYC).", "phonopy, phonon density of states from given force constants (40 atoms): 5 s on 4 vCPUs (AMD EPYC).", "Together these used 65 vCPU-hours."]}}